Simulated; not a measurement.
{"formula": "Sc7P3", "space_group": "P6_3mc", "property": "plasma frequency and Fermi velocity", "method": {"name": "r²SCAN", "program": "The DFT code and BoltzTraP2 26.3.1", "known_error": "In our tests on 28 metals, its plasma frequencies missed the measured ones by 13% in the median and were mostly too high, most of all in the magnets Fe and FeSn, at 1.7 and 2.6 times the measured."}, "notes": ["BoltzTraP2 interpolated the bands from 144 irreducible k-points. The sums over the Fermi surface are at 300 K, without spin–orbit coupling. The plasma frequency is Drude's, unscreened. All electrons are taken to have one mean free path λ, which isn't calculated. Correlations that make electrons heavier are left out.", "These are the figures of the magnetic order that is given, and can change much with that order."], "caution": "The crystal's structure or ground state is in some doubt; see the notes after the results.", "structure": {"cell": {"a": 8.97, "c": 5.675}, "sites": [["Sc", "2b", "1/3", "2/3", 0], ["Sc", "6c", 0.1237, 0.8763, 0.1715], ["Sc", "6c", 0.4651, 0.5349, 0.4356], ["P", "6c", 0.1915, 0.8085, 0.728]], "relaxed_in": "r²SCAN", "starting_structure": "a calculated one from the Materials Project"}, "values": {"plasma_frequency_eV": 1.16, "rms_fermi_velocity_1e5_m_per_s": 1.35, "resistivity_times_mean_free_path_1e-16_ohm_m2": 54.3, "lowest_plasma_frequency_eV": 0.88, "highest_plasma_frequency_eV": 1.59, "resistivity_times_mean_free_path_along_best_axis_1e-16_ohm_m2": 30.9, "resistivity_times_mean_free_path_along_worst_axis_1e-16_ohm_m2": 87.2, "spin_polarisation_of_current_percent": -20}, "ground_state": {"method": "r²SCAN", "program": "dft", "energy_above_hull_meV_per_atom": 9, "magnetic_order": "ferromagnetic"}, "notes_on_the_results": {"notes": ["The plasma frequency is 0.88 eV in the ab plane and 1.59 along c, with a root mean square of 1.16.", "The resistivity times λ is 87.2 × 10⁻¹⁶ Ω m² in the ab plane and 30.9 along c, with a harmonic mean of 54.3.", "The mean plasma frequency is 0.74 eV for the majority spin and 0.90 eV for the minority spin, which add in squares. In these sums the two spins have 0.18 and 0.38 states per eV and atom, with root-mean-square velocities of 1.50 and 1.27 × 10⁵ m/s. With one relaxation time, the current's spin polarisation is 20%, in favour of the minority spin.", "The remaining notes are on the crystal's structure and ground state.", "DFT often gives a metal weak moments that the real one lacks, so this one's may not be real."]}, "run_times": {"this_property": ["r²SCAN single point with band energies, 5 runs (20 atoms, 324 k-points, spin-polarised): from 59 s (bands at 30 k-points) to 2.6 min (bands at 320 k-points) on 16 vCPUs (AMD EPYC), summing to 9.0 min.", "BoltzTraP2, band interpolation and Boltzmann transport, 3 runs (20 atoms, 23 bands): from 4 s (30 irreducible k-points) to 5 s (144 irreducible k-points) on 4 vCPUs (AMD EPYC), summing to 14 s.", "Together these used 2.4 vCPU-hours."]}}